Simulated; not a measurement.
{"formula": "Pb5Ge3O11", "space_group": "P3", "property": "band gap", "method": {"name": "HSE06, without phonons or spin–orbit coupling, but for the values that name the coupling", "program": "dft", "known_error": "In our tests on 31 oxides and halides of Zn, Cd, Ga, In, Ge, Sn or Sb, HSE06's gap was nearly always narrower than the measured one, by 0.55 eV on average."}, "notes": ["The change that spin–orbit coupling makes to the gap is from HSE06 made self-consistent with it.", "HSE06's band edges weren't searched for again with the coupling, so its gap with that may really be narrower."], "caution": "The crystal's structure or ground state is in some doubt; see the notes after the results.", "structure": {"cell": {"a": 10.283, "c": 10.727}, "sites": [["Pb", "1a", 0, 0, 0], ["Pb", "1a", 0, 0, 0.3275], ["Pb", "1a", 0, 0, 0.6495], ["Pb", "1b", "1/3", "2/3", 0.3256], ["Pb", "1b", "1/3", "2/3", 0.6676], ["Pb", "1b", "1/3", "2/3", 0.9912], ["Pb", "3d", 0.3965, 0.0599, 0.5103], ["Pb", "3d", 0.408, 0.0804, 0.1437], ["Pb", "3d", 0.4119, 0.3394, 0.8488], ["Ge", "3d", 0.0556, 0.7165, 0.1695], ["Ge", "3d", 0.0529, 0.3274, 0.8325], ["Ge", "3d", 0.0645, 0.7091, 0.4728], ["O", "3d", 0.023, 0.6235, 0.3193], ["O", "3d", 0.0837, 0.8319, 0.8683], ["O", "3d", 0.1522, 0.5252, 0.8315], ["O", "3d", 0.1678, 0.4183, 0.1575], ["O", "3d", 0.1684, 0.1649, 0.4898], ["O", "3d", 0.1922, 0.1441, 0.1606], ["O", "3d", 0.1948, 0.4587, 0.4748], ["O", "3d", 0.2872, 0.0376, 0.6911], ["O", "3d", 0.3559, 0.094, 0.943], ["O", "3d", 0.4296, 0.4208, 0.0603], ["O", "3d", 0.4339, 0.4288, 0.5833]], "relaxed_in": "r²SCAN", "starting_structure": "a measured one from the Crystallography Open Database"}, "values": {"band_gap_eV": 3.53, "gap_type": "indirect", "valence_top_at": "A", "conduction_bottom_at": "L", "least_direct_gap_eV": 3.59, "least_direct_gap_at": "L", "band_gap_with_spin_orbit_eV": 3.39, "least_direct_gap_with_spin_orbit_eV": 3.43}, "measured": ["Measured: band gap 3.2 eV (single crystal, approximate)."], "ground_state": {"method": "r²SCAN", "program": "dft", "energy_above_hull_meV_per_atom": 0, "band_gap_eV": 2.84, "band_gap_with_spin_orbit_eV": 2.71, "magnetic_order": "none"}, "notes_on_the_results": {"notes": ["The remaining notes are on the crystal's structure and ground state.", "The ground state's band edges weren't searched for again with spin–orbit coupling, so its gap with that may be too wide."]}, "run_times": {"this_property": ["HSE06 single point with band energies, 3 runs (57 atoms, 9 k-points): from 73 s (bands at 1 k-point) to 4.2 min (bands at 2 k-points) on 32 vCPUs (Intel Xeon), summing to 7.8 min.", "HSE06+SOC single point with band energies (57 atoms, 9 k-points, bands at 2 k-points): 32 min on 32 vCPUs (Intel Xeon).", "Together these used 21 vCPU-hours."]}}